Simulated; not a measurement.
{"formula": "CoNi4Cu", "space_group": "P4/mmm", "property": "band gap", "method": {"name": "HSE06, without phonons or spin–orbit coupling", "program": "dft", "known_error": "In our tests HSE06 closed several narrow gaps, of up to 0.3 eV, and an optical one of 0.75 eV. A zero can also be false where the real crystal has a lower symmetry."}, "notes": ["The remaining notes are on the crystal's structure and ground state.", "r²SCAN puts the magnetic metals Cr, Fe and Co too low in energy beside many of their compounds, so one that has been made can seem unstable, most of all where that element is among its competing phases.", "r²SCAN can give a metal moments that are too large, or that the real one lacks, and can choose the wrong order."], "caution": "The crystal's structure or ground state is in some doubt; see the notes after the results.", "values": {"band_gap_eV": 0.0}, "structure": {"cell": {"a": 2.461, "c": 10.556}, "sites": [["Co", "1a", 0, 0, 0], ["Ni", "2g", 0, 0, 0.3297], ["Ni", "2h", 0.5, 0.5, 0.1659], ["Cu", "1d", 0.5, 0.5, 0.5]], "relaxed_in": "r²SCAN", "starting_structure": "a calculated one from the Alexandria database"}, "ground_state": {"method": "r²SCAN", "program": "dft", "energy_above_hull_meV_per_atom": 37, "band_gap_eV": 0.0, "magnetic_order": "ferromagnetic", "kind_of_order_is_decided_in_this_method": false}, "notes_on_the_results": {"notes": ["Neither spin has a gap at the Fermi level in HSE06.", "The remaining notes are on the crystal's structure and ground state.", "The magnetic order is undecided, since the lowest states are too close to rank with confidence."]}, "run_times": {"this_property": ["HSE06 single point with band energies (6 atoms, 363 k-points, bands at 8 k-points, spin-polarised): 59 s on 16 vCPUs (AMD EPYC).", "HSE06 single point (6 atoms, 363 k-points, spin-polarised): 3.1 min on 16 vCPUs (AMD EPYC).", "Together these used 65 vCPU-minutes."]}}